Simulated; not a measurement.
{"formula": "EuIr4In2Ge4", "space_group": "I-42m", "property": "electric field gradients and quadrupole couplings", "method": {"name": "r²SCAN", "program": "dft", "known_error": "These runs use the DFT code's usual PAW data, as the ground state did."}, "notes": ["The gradients are for atoms at rest. Vzz is the tensor's principal value of largest size. A coupling is the size of eQVzz/h, for the isotope's tabulated quadrupole moment Q (Stone, IAEA, INDC(NDS)-0833, 2021).", "Spin–orbit coupling is left out, which can move the gradients at and beside Eu, Ir and In. In our tests it moved some heavy elements' by next to nothing, and Bi's in Bi₂Se₃ by over half.", "We haven't compared a gradient at Eu with measurement, so the known error doesn't cover it.", "The gradients are those of the magnetic state, whose order, uneven filling of the orbitals or slight distortion can give a site a gradient or an asymmetry that the structure's symmetry forbids. Where it makes a site's atoms differ, the largest is given. An NQR line leaves out the hyperfine field of that order, which would split it.", "The remaining notes are on the crystal's structure and ground state.", "r²SCAN puts Eu's filled 4f levels too high, which narrows the gap of a compound of divalent Eu or closes it, and its volume can be 5% too small.", "In an intermetallic compound, boride, carbide or silicide of a transition metal, the gap in r²SCAN can be too wide as well as too narrow.", "r²SCAN can choose the wrong magnetic order, or give one to a crystal that really has none."], "structure": {"cell": {"a": 6.941, "c": 8.714}, "sites": [["Eu", "2a", 0, 0, 0], ["Ir", "8i", 0.1592, 0.1592, 0.3978], ["In", "4c", 0, 0.5, 0], ["Ge", "8i", 0.1817, 0.1817, 0.694]], "relaxed_in": "r²SCAN", "starting_structure": "a calculated one from the Materials Project"}, "values": {"sites": {"Eu": {"Vzz_1e21_V_per_m2": 5.08, "asymmetry": 0.0, "isotope": "151Eu", "quadrupole_coupling_size_MHz": 111, "highest_NQR_line_MHz": 33.3}, "Ir": {"Vzz_1e21_V_per_m2": -15.7, "asymmetry": 0.18, "Vzz_axis": "at 16° to its shortest bond (to Ge)", "isotope": "191Ir", "quadrupole_coupling_size_MHz": 310, "highest_NQR_line_MHz": 156}, "In": {"Vzz_1e21_V_per_m2": -22.1, "asymmetry": 0.64, "isotope": "115In", "quadrupole_coupling_size_MHz": 412, "highest_NQR_line_MHz": 66.4}, "Ge": {"Vzz_1e21_V_per_m2": -18.9, "asymmetry": 0.16, "isotope": "73Ge", "quadrupole_coupling_size_MHz": 89.3, "highest_NQR_line_MHz": 14.9}}}, "ground_state": {"method": "r²SCAN", "program": "dft", "energy_above_hull_meV_per_atom": 0, "magnetic_order": "antiferromagnetic"}, "notes_on_the_results": {"notes": ["By Löwdin's projections in the DFT code, Ir's d orbitals hold 8.10 electrons, and dxy + dx²−y² − (dxz + dyz)/2 − dz² is +0.01, with z along the axis of Vzz. These counts move charge from anions to cations, so they compare only between sites with like neighbours, and to about 0.03 electron. A positive imbalance makes Vzz more positive, but uneven p orbitals, which aren't counted, often outweigh it.", "The gradient at Ir is less sure than the known error says."]}, "run_times": {"this_property": ["r²SCAN single point with electric field gradients (22 atoms, 490 k-points, spin-polarised): 95 s on 16 vCPUs (Intel Xeon).", "r²SCAN single point with electric field gradients on a coarser k-mesh as a check (22 atoms, 200 k-points, spin-polarised): 6.4 min on 4 vCPUs (Intel Xeon).", "r²SCAN single point (22 atoms, 216 k-points, spin-polarised): 67 s on 16 vCPUs (AMD EPYC).", "Together these used 69 vCPU-minutes."]}}